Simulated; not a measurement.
{"formula": "RbCdPuTe3", "space_group": "Cmcm", "property": "magnetic ground state among collinear orders", "method": {"name": "r²SCAN+rVV10", "program": "dft", "known_error": "On compounds of Ce, Yb and the actinides in our tests, it told rightly whether a magnet has a net moment or is an antiferromagnet in 29 of 41, and gave moments to 30 of 43 that have no magnetic order."}, "notes": ["The moments are spins alone, and a site's is that within a sphere whose radius is about 0.4 of its atom's shortest bond.", "A label such as Te1 counts that element's sites, in the structure's order.", "The values with spin–orbit coupling rest on a further run, with no atom moved and the spins started along c. All the others leave it out. A small change in an actinide's spin doesn't show that the coupling matters little.", "A partly filled 5f shell has several states in r²SCAN, and a calculation can end in one that is up to 0.1 eV per atom above the lowest, with another gap and another ranking of the magnetic orders.", "The moments on plutonium are the spins alone, without the orbital moment, which opposes the spin and is usually as large or larger. The real moments on plutonium, and their order, may be quite different, or they may vanish. With five 5f electrons plutonium's real moment is about 1 μB at most, and with six it is zero, so a larger spin here doesn't mean a larger real moment."], "caution": "Some of these results are doubtful; see the notes after them.", "values": {"magnetic_order": "ferromagnetic", "kind_of_order_is_decided_in_this_method": false, "net_moment_μB_per_formula_unit": 5.0, "magnetisation_T": 0.27, "site_moments_μB": {"Pu": 5.0, "Te1": -0.04, "Te2": -0.06}, "with_spin_orbit": {"sizes_of_spin_moments_μB": {"Pu": 4.82}, "net_spin_moment_μB_per_formula_unit": 4.87}, "without_it_on_the_same_k_points": {"sizes_of_spin_moments_μB": {"Pu": 5.0}, "net_spin_moment_μB_per_formula_unit": 5.0}, "list_of_orders": [{"order": "spins opposed in none of the Pu–Pu pairs at 4.55 Å, none at 5.95 Å and all at 8.30 Å", "energy_meV_per_magnetic_atom": -0.4}, {"order": "parallel spins", "energy_meV_per_magnetic_atom": 0}, {"order": "spins opposed in none of the Pu–Pu pairs at 4.55 Å, half at 5.95 Å and all at 8.30 Å", "energy_meV_per_magnetic_atom": 2.3}, {"order": "spins opposed in none of the Pu–Pu pairs at 4.55 Å, half at 5.95 Å and none at 8.30 Å", "energy_meV_per_magnetic_atom": 2.5}, {"order": "spins opposed in all of the Pu–Pu pairs at 4.55 Å, none at 5.95 Å and half at 8.30 Å", "energy_meV_per_magnetic_atom": 9.2}]}, "structure": {"cell": {"a": 4.555, "b": 15.963, "c": 11.9}, "sites": [["Rb", "4c", 0, 0.249, 0.25], ["Cd", "4c", 0, 0.5383, 0.25], ["Pu", "4a", 0, 0, 0], ["Te", "4c", 0, 0.928, 0.25], ["Te", "8f", 0, 0.3681, 0.5517]], "relaxed_in": "r²SCAN+rVV10", "starting_structure": "a calculated one from the Alexandria database"}, "ground_state": {"method": "r²SCAN+rVV10", "program": "dft", "energy_above_hull_meV_per_atom": 0}, "notes_on_the_results": {"notes": ["By their coarse meshes of k-points, the list's energies can be several meV off.", "The magnetic order is undecided, since the lowest states are too close to rank with confidence. One of them has opposed spins and no net moment, and the values are for another.", "No state is clearly lower than this one, of those found from ten collinear starts. The list's distances and energies, per Pu, are from rougher runs with fewer k-points, on the structure relaxed from parallel spins. With the full k-points, and relaxed only where that promised a gain, the best other state lies 0.1 meV per Pu lower. That is so slight that parallel spins are shown by convention. The gap depends on the order: in r²SCAN+rVV10 and on the same k-points, another state, with opposed spins and no net moment, has a gap that is 0.08 eV wider. In the rougher runs, an opposed order at +2.3 meV per Pu has a gap in r²SCAN+rVV10 that is 0.26 eV wider than parallel spins'. The list leaves out further states, from +3.7 up.", "In r²SCAN+rVV10, a gap as narrow as this crystal's is often half the real one, or less."]}}